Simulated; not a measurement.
{"formula": "CsCoTiSe3", "space_group": "P2_1/m", "property": "Bader charges", "method": {"name": "r²SCAN+rVV10, with Bader's analysis of the density", "program": "our DFT code", "known_error": "In our tests on over 100 crystals, our DFT code's and VASP's mean charges of an element differed by 0.01 e in the median, and by about 0.3 e at most, in perchlorates, where our DFT code's match a calculation with all the electrons."}, "notes": ["Sites are numbered by element in the order of the structure's list, and are given only where an element's atoms differ by 0.05 e or more.", "A Bader charge is not an oxidation state: in a salt it's usually smaller, and in an alloy it also counts how the atoms share the space.", "Our own script averages the atoms' charges, and gives any maximum of the density on a bond between two like atoms of a non-metal or metalloid to those atoms.", "The remaining notes are on the crystal's structure and ground state.", "A non-collinear magnetic order, of which none was calculated, may be lower.", "r²SCAN's large moments can open a gap in a chalcogenide or pnictide of Fe, Co or Ni that is really a metal, as FeSe is, though a real gap may also be over twice as wide.", "r²SCAN+rVV10 can choose the wrong magnetic order, or give one to a crystal that really has none.", "r²SCAN puts the magnetic metals Cr, Fe and Co too low in energy beside many of their compounds, so this crystal's energy above the hull may be too high."], "caution": "The crystal's structure or ground state is in some doubt; see the notes after the results.", "values": {"mean_charges_e": {"Cs": 0.79, "Co": 0.49, "Ti": 1.69, "Se": -0.99}, "charges_of_unlike_sites_e": {"Se1": -1.03, "Se2": -0.92, "Se3": -1.02}, "mean_basin_volumes_Å3": {"Cs": 35.7, "Co": 13.2, "Ti": 9.9, "Se": 30.6}}, "structure": {"cell": {"a": 9.114, "b": 3.745, "c": 9.983, "beta": 117.19}, "sites": [["Cs", "2e", 0.013, 0.25, 0.2623], ["Co", "2e", 0.5307, 0.25, 0.6093], ["Ti", "2e", 0.4681, 0.25, 0.1614], ["Se", "2e", 0.3479, 0.25, 0.8663], ["Se", "2e", 0.6593, 0.25, 0.4406], ["Se", "2e", 0.7386, 0.25, 0.8628]], "relaxed_in": "r²SCAN+rVV10", "starting_structure": "a calculated one from the Alexandria database"}, "ground_state": {"method": "r²SCAN+rVV10", "program": "our DFT code", "energy_above_hull_meV_per_atom": 9, "magnetic_order": "antiferromagnetic"}, "notes_on_the_results": {"notes": ["The remaining notes are on the crystal's structure and ground state.", "Against the structure on which the magnetic orders were first compared, the lowest one's relaxation strains the crystal by up to 1.1% and shifts atoms by up to 0.12 Å."]}, "run_times": {"this_property": ["Our DFT code, r²SCAN+rVV10 single point with Bader charges (12 atoms, 144 k-points, spin-polarised): 95 s on 16 vCPUs (Intel Xeon)."]}}